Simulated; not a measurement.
{"formula": "Y2CF2", "space_group": "P-3m1", "property": "refractive index and optical absorption", "method": {"name": "r²SCAN by independent particles, moved to HSE06's gap, without excitons, local fields, phonons or spin–orbit coupling", "program": "dft", "known_error": "In our tests on 54 crystals with direct gaps over 1.2 eV, it missed the refractive index measured below the gap by 3% on average, while Abbe numbers were about a quarter too high, and absorption near the edge was often only half the measured."}, "notes": ["The onsets share the error of HSE06's gap. In our tests on 150 semiconductors to which it gave 1 to 4 eV, HSE06 missed the measured gap by 0.3 eV on average, and was up to about 1 eV too narrow in ionic ones.", "The remaining notes are on the crystal's structure and ground state.", "The gap in r²SCAN is typically 20 to 30% too narrow, by our tests."], "structure": {"cell": {"a": 3.664, "c": 6.322}, "sites": [["Y", "2d", "1/3", "2/3", 0.2141], ["C", "1a", 0, 0, 0], ["F", "2d", "1/3", "2/3", 0.6127]], "relaxed_in": "r²SCAN", "starting_structure": "a calculated one from the Open Quantum Materials Database"}, "values": {"refractive_index_at_long_wavelengths": 2.46, "electronic_permittivity": 6.06, "refractive_index_at_589_nm": 3.04, "refractive_index_at_589_nm_by_polarisation": {"across c": 3.27, "along c": 2.51}, "birefringence_at_long_wavelengths": 0.231, "birefringence_at_589_nm": 0.762, "abbe_number": null, "onset_of_direct_absorption_at_1_per_μm_eV": 2.15, "onset_above_band_gap_eV": 0.2, "onset_of_direct_absorption_at_10_per_μm_eV": 2.29, "direct_absorption_at_589_nm_per_μm": 0, "efficiency_of_an_ideal_solar_cell_0.5_μm_thick_by_direct_absorption_percent": 17.4}, "ground_state": {"method": "r²SCAN", "program": "dft", "energy_above_hull_meV_per_atom": 0, "magnetic_order": "none"}, "notes_on_the_results": {"notes": ["Every transition is moved up by 0.55 eV, which makes the least direct gap 2.15 eV, as in HSE06. The band gap in HSE06 is 1.95 eV, and without phonons nothing is absorbed between the two.", "The transition across r²SCAN's least direct gap, at M, is allowed: its Kane energy 2|p|²/m is 1.14 eV, as a mean over polarisations (1.7 across c and 0.00 along c).", "Some polarisation reaches 1 per μm at 2.15 eV, and at 2.40 eV all of them do, a spread of 0.26 eV. By axis, it is first reached at 2.15 eV across c and 2.40 eV along c.", "Up to 9 eV, the mean ε₂, smoothed, has 5 peaks, of which the lowest in energy and the most prominent are 5.3 at 2.7 eV, 5.8 at 3.9 eV, 3.9 at 5.2 eV and 7.8 at 7.5 eV.", "The mean index rises by 0.2556 from 656 to 486 nm, for an Abbe number of 8.0, which doesn't count, since the crystal absorbs at or near those wavelengths.", "Sunlight (AM1.5G) offers 15.8 mA/cm² above the band gap of 1.95 eV, of which a film 500 nm thick on a mirror, with no reflection at its front, absorbs 11.6 by direct transitions. With only the radiative loss of a perfect absorber with that gap, a film's efficiency would be 17.4%."]}, "run_times": {"this_property": ["HSE06 single point with band energies (5 atoms, 243 k-points, bands at 3 k-points): 13 s on 16 vCPUs (AMD EPYC).", "r²SCAN single point with independent-particle optics, 2 runs (5 atoms, 288 k-points): 5 s (1 k-point for the optics, 19 empty bands) and 50 s (27 empty bands) on 4 vCPUs (AMD EPYC).", "Together these used 7.1 vCPU-minutes."]}}